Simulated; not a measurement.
{"formula": "Mo2Ir5Pd", "space_group": "Amm2", "property": "relaxed structure and formation energy", "method": {"name": "r²SCAN", "program": "dft", "known_error": "On alloys and other crystals with few anions or none in our tests, it missed measured formation enthalpies by 0.05 eV per atom and volumes by 1.5% on average. Its competing phases and elements may have used any of our builds. Put on one zero, their energies agreed within 0.13 meV per atom in nine of ten, but about one magnetic run in fifty ended in another state."}, "notes": ["A learned potential took the relaxation's first steps, and DFT finished it. No distortion of lower symmetry was looked for, except any that an order of spins or orbitals brings, so the crystal may be unstable against one.", "The values with spin–orbit coupling rest on a further run, with no atom moved. All the others leave it out.", "The hull is built from a list of measured and predicted phases of these elements, in the same method. Most of those were relaxed by a learned potential and then loosely by DFT, which in a few left the potential's cell as it was.", "In our tests the cohesive energies of 22 transition metals missed by 0.4 eV per atom on average, and a compound carries its elements' errors in proportion.", "The states at the Fermi level are averaged over about 0.1 eV.", "A label such as Mo1 counts that element's sites, in the structure's order.", "The formation energy is relative to bcc Mo, fcc Ir and fcc Pd (ferromagnetic in r²SCAN, unlike the real metal; the moments lower that metal by about 10 meV per Pd atom).", "Our list of phases has no other structure of this formula, so none was compared."], "structure": {"cell": {"a": 4.392, "b": 5.521, "c": 9.535}, "sites": [["Mo", "2a", 0, 0, 0], ["Mo", "2b", 0.5, 0, 0.3294], ["Ir", "2a", 0, 0, 0.5006], ["Ir", "4d", 0, 0.2491, 0.2498], ["Ir", "4e", 0.5, 0.2467, 0.5802], ["Pd", "2b", 0.5, 0, 0.833]], "relaxed_in": "r²SCAN", "before_relaxation": {"source": "a calculated one from the Open Quantum Materials Database", "space_group": "Amm2", "cell": {"a": 4.424, "b": 5.562, "c": 9.608}, "sites": [["Mo", "2a", 0, 0, 0], ["Mo", "2b", 0.5, 0, 0.3299], ["Ir", "2a", 0, 0, 0.5007], ["Ir", "4d", 0, 0.2484, 0.2496], ["Ir", "4e", 0.5, 0.2468, 0.5803], ["Pd", "2b", 0.5, 0, 0.8331]]}}, "values": {"formation_energy_eV_per_atom": -0.252, "energy_above_hull_meV_per_atom": 70, "cohesive_energy_eV_per_atom": 6.62, "band_gap_eV": 0.0, "states_at_fermi_level_per_eV_per_atom": 0.65, "unenhanced_sommerfeld_coefficient_mJ_per_K2_per_mol_of_atoms": 1.54, "density_g_per_cm3": 18.09, "volume_Å3_per_atom": 14.45, "magnetic_order": "none", "formation_energy_with_spin_orbit_eV_per_atom": -0.25, "band_gap_with_spin_orbit_eV": 0.0, "states_at_fermi_level_with_spin_orbit_per_eV_per_atom": 0.67, "dimensions_of_bonding": 3, "is_polar": true, "nearest_neighbours_Å": {"Ir–Ir": 2.69, "Mo–Ir": 2.7, "Mo–Pd": 2.71}, "neighbours": {"Mo1": "2 Pd at 2.71 Å and 10 Ir (4 at 2.71, 2 at 2.75 and 4 at 2.76 Å) [anticuboctahedron]", "Mo2": "10 Ir at 2.70 to 2.76 Å and 2 Pd at 2.76 Å [anticuboctahedron]", "Ir1": "8 Ir (4 at 2.69, 2 at 2.75 and 2 at 2.76 Å) and 4 Mo (2 at 2.74 and 2 at 2.76 Å) [anticuboctahedron]", "Ir2": "4 Mo (2 at 2.70, 1 at 2.75 and 1 at 2.76 Å), 2 Pd at 2.72 Å and 6 Ir at 2.73 to 2.77 Å [anticuboctahedron]", "Ir3": "6 Ir at 2.69 to 2.80 Å, 4 Mo (2 at 2.71, 1 at 2.75 and 1 at 2.76 Å) and 2 Pd at 2.74 and 2.77 Å [anticuboctahedron]", "Pd": "4 Mo (2 at 2.71 and 2 at 2.76 Å) and 8 Ir (4 at 2.72, 2 at 2.74 and 2 at 2.77 Å) [anticuboctahedron]"}, "shortest_distances_of_other_pairs_Å": {"Mo–Mo": 3.83}, "lowest_mixture_of_other_formulas": [{"formula": "MoIr3", "space_group": "P6_3/mmc", "share_of_atoms": 0.625, "formation_energy_eV_per_atom": -0.36, "structure_is_from": "the Materials Project"}, {"formula": "MoIr2", "space_group": "Pnma", "share_of_atoms": 0.234, "formation_energy_eV_per_atom": -0.361, "structure_is_from": "Alexandria"}, {"formula": "MoPd8", "space_group": "I4/mmm", "share_of_atoms": 0.141, "formation_energy_eV_per_atom": -0.092, "structure_is_from": "Alexandria"}], "energy_above_that_mixture_meV_per_atom": 70}, "notes_on_the_results": {"notes": ["No lower state came from starting with parallel or opposed spins."]}, "run_times": {"relaxation_and_ground_state": ["The learned potential PET-MAD, first guess at the structure, which DFT may not use (8 atoms): 8 s on 4 vCPUs (Intel Xeon).", "r²SCAN single point, 9 runs: from 16 s (8 atoms, 256 k-points, light settings) to 49 s (16 atoms, 128 k-points, spin-polarised, light settings) on 4 vCPUs (AMD EPYC), summing to 4.3 min.", "r²SCAN single point, 2 runs (16 atoms, 128 k-points, spin-polarised, light settings): 17 to 29 s each on 16 vCPUs (AMD EPYC).", "r²SCAN relaxation, 2 runs (8 atoms): 14 s (336 k-points, 5 steps) and 17 s (756 k-points, 4 steps) on 16 vCPUs.", "r²SCAN single point with band energies (8 atoms, 360 k-points, bands at 317 k-points): 12 s on 16 vCPUs (AMD EPYC).", "r²SCAN single point with density of states (8 atoms, 189 k-points, 1,512-point k-mesh for the density of states): 18 s on 16 vCPUs (AMD EPYC).", "r²SCAN+SOC single point with density of states (8 atoms, 189 k-points, 1,512-point k-mesh for the density of states): 34 s on 16 vCPUs (AMD EPYC).", "Together these used 55 vCPU-minutes."]}}